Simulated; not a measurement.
{"material": "TaPt₂ on ZnSe(001)", "family": "metallic compounds on III–V and II–VI semiconductors", "design": {"semiconductor": "ZnSe", "face": "(001)", "contact": "TaPt2"}, "name": "TaPt₂ on ZnSe(001)", "semiconductor": "ZnSe", "semiconductor_face": "(001)", "contact": "TaPt2", "contact_structure": "relaxed from COD 1523693", "contact_space_group": "Cmcm", "spin": "none, so any magnetic order is left out", "terminating_element": null, "segregated_element": null, "method": "Periodic cells of alternating semiconductor and contact, each with two interfaces and its own orientation of the contact, which takes the strain. The learned potential PET-MAD chose each cell's endings and arrangement. Our DFT code then relaxed all but the semiconductor's middle in r²SCAN (PAW, 480 eV). A barrier joins r²SCAN's Fermi level to the bulk's HSE06 band edges through the electrostatic potential in that middle, with spin–orbit coupling in the valence edge. It and the interface energy are means of the cell's two interfaces. The interface energy is against the bulk semiconductor and the strained contact, whose strain energy is the learned potential's, at the chemical potentials given, which are in the middle of any range that is left free, and against the pure element for any added atoms. That with no reservoir has each cell at the potentials that favour it least, of those that the two crystals allow. A relaxation has settled once its forces are under 0.12 eV/Å and the next step promises under 0.03 eV, or once they are under 0.35 eV/Å and two steps have gained under 0.03 eV.", "check_against_measurements": {"summary": "This method failed its comparison with measurements on such contacts. Against 47 published barriers of cleanly laid contacts on III–V crystals, nearly all pure metals and two on an antimony-covered face, it was 0.30 eV off (root mean square), and 0.19 eV too low on average. The difference between two contacts on one crystal was 0.22 eV off, which is worse than the 0.17 eV of predicting none, though the difference between two semiconductors under one metal did beat that. These compounds, the ordered alloys and interface energies are unchecked. So these values are this method's, and aren't known to be a real contact's.", "properties": {}}, "notes": ["every interface is clean and at 0 K; the search lets the outer 3 to 4 Å of each crystal mix, which for a reactive metal can take up most or all of the contact, as that may be only 11 Å thick", "the search is short and can miss the lowest arrangement, and the barriers have no image lowering or band bending", "the k-mesh is shifted to leave out the zone's centre, so states at a band's very edge aren't sampled; a negative barrier means that the Fermi level lies in the band, and its size is rough", "VASP supplied the band edges' small steps from the k-mesh to the true extrema, and the spin–orbit shift", "the comparison with measurements above has no II–VI crystal; in a separate one, electron barriers on ZnS, ZnTe and CdTe were nearly 0.4 eV too low"], "caution": "Some of these results are doubtful; see the notes after them.", "electron_barrier_eV": 0.83, "hole_barrier_eV": 1.46, "hse06_band_gap_eV": 2.29, "interface_energy_J_per_m2": 1.27, "interface_energy_with_no_reservoir_J_per_m2": 1.69, "values_are": "means over the cells", "cells_without_a_result": 0, "barrier_standard_error_eV": 0.1, "barrier_standard_error_is": "from the 0.14 eV by which such a contact's cells usually scatter", "chemical_potentials_against_the_elements_eV": {"Zn": -0.85, "Se": -0.85, "Ta": -1.23, "Pt": -0.61}, "cells": [{"contact_face": "(001)", "contact_strains_percent": [-0.9, -4.2], "area_angstrom2": 96.3, "formula": "Pt60Se54Ta30Zn48", "electron_barrier_eV": 0.86, "hole_barrier_eV": 1.43, "interface_energy_J_per_m2": 1.17, "rough_electron_barriers_at_the_semiconductors_upper_and_lower_faces_from_the_field_in_its_middle_eV": [0.74, 0.97], "k_mesh": [4, 2, 1], "largest_force_eV_per_angstrom": 0.081, "relaxation_settled": true, "thickest_mixed_layer_angstrom": 0.0, "contact_atoms": 90, "contact_atoms_over_3.6_angstrom_from_the_semiconductors": 60, "structure_from_the_learned_potential": {"lattice_angstrom": [[-8.015, 0.0, 0.0], [-4.007, -12.022, 0.0], [2.201, 1.824, 39.575]], "species": ["Pt", "Pt", "Pt", "Pt", "Pt", "Pt", "Ta", "Ta", "Ta", "Ta", "Pt", "Ta", "Pt", "Pt", "Pt", "Pt", "Pt", "Pt", "Pt", "Pt", "Ta", "Pt", "Ta", "Pt", "Ta", "Ta", "Pt", "Pt", "Pt", "Ta", "Se", "Se", "Se", "Se", "Se", "Se", "Zn", "Zn", "Zn", "Zn", "Zn", "Zn", "Se", "Se", "Se", "Se", "Se", "Se", "Zn", "Zn", "Zn", "Zn", "Zn", "Zn", "Se", "Se", "Se", "Se", "Se", "Se", "Zn", "Zn", "Zn", "Zn", "Zn", "Zn", "Se", "Se", "Se", "Se", "Se", "Se", "Zn", "Zn", "Zn", "Zn", "Zn", "Zn", "Se", "Se", "Se", "Se", "Se", "Se", "Zn", "Zn", "Zn", "Zn", "Zn", "Zn", "Se", "Se", "Se", "Se", "Se", "Se", "Zn", "Zn", "Zn", "Zn", "Zn", "Zn", "Se", "Se", "Se", "Se", "Se", "Se", "Zn", "Zn", "Zn", "Zn", "Zn", "Zn", "Se", "Se", "Se", "Se", "Se", "Se", "Zn", "Zn", "Zn", "Zn", "Zn", "Zn", "Se", "Se", "Se", "Se", "Se", "Se", "Pt", "Ta", "Pt", "Pt", "Ta", "Pt", "Ta", "Ta", "Pt", "Pt", "Ta", "Pt", "Pt", "Pt", "Pt", "Pt", "Pt", "Ta", "Pt", "Pt", "Ta", "Pt", "Ta", "Ta", "Ta", "Pt", "Pt", "Pt", "Pt", "Pt", "Ta", "Ta", "Ta", "Ta", "Ta", "Pt", "Pt", "Pt", "Pt", "Pt", "Pt", "Pt", "Pt", "Pt", "Pt", "Ta", "Ta", "Ta", "Ta", "Ta", "Pt", "Pt", "Pt", "Pt", "Pt", "Pt", "Pt", "Pt", "Pt", "Pt"], "cartesian_positions_angstrom": [[-11.392, -11.615, -16.168], [-7.392, -4.405, -16.57], [-7.384, -9.265, -16.25], [-3.389, -2.027, -15.967], [-8.689, -6.761, -16.416], [-4.675, -4.396, -16.143], [-6.034, -1.989, -16.446], [-10.037, -9.22, -16.184], [-6.051, -11.646, -15.891], [-6.049, -6.787, -16.11], [-3.358, -6.842, -15.74], [-1.987, -4.386, -15.878], [-8.639, -1.98, -15.901], [-8.669, -11.62, -16.521], [-4.68, -9.173, -15.728], [-6.624, -3.232, -14.157], [-2.739, -0.801, -13.551], [-10.661, -10.373, -13.789], [-6.628, -8.033, -13.857], [-9.377, -7.987, -13.954], [-4.032, -3.199, -13.642], [-2.608, -5.52, -13.455], [-7.98, -5.632, -13.752], [-5.352, -5.64, -13.73], [-7.983, -0.81, -13.62], [-8.05, -10.405, -13.741], [-5.388, -10.533, -13.454], [-1.264, -3.217, -13.514], [-5.406, -0.811, -14.137], [-3.986, -8.019, -13.284], [-4.034, -6.21, -11.37], [-3.948, -2.05, -11.367], [-8.081, -1.975, -11.359], [-3.966, -9.838, -11.374], [-8.017, -5.992, -11.276], [-8.001, -10.009, -11.269], [-6.008, -2.011, -10.015], [-2.01, -2.002, -9.877], [-10.01, -6.008, -9.921], [-9.966, -10.011, -9.889], [-6.054, -6.023, -9.89], [-6.0, -10.013, -9.921], [-6.025, -0.025, -8.544], [-2.009, -4.018, -8.5], [-10.024, -8.007, -8.488], [-5.991, -3.989, -8.539], [-6.004, -12.008, -8.502], [-5.999, -8.018, -8.484], [-7.999, -4.013, -7.1], [-8.026, -12.015, -7.1], [-4.009, -3.998, -7.079], [-8.008, -0.009, -7.083], [-8.013, -8.014, -7.073], [-4.003, -8.013, -7.059], [-8.011, -6.007, -5.672], [-8.013, -2.013, -5.676], [-4.009, -6.002, -5.666], [-4.008, -1.993, -5.675], [-8.019, -10.022, -5.672], [-4.005, -10.028, -5.668], [-6.011, -10.018, -4.25], [-6.011, -6.011, -4.25], [-10.018, -10.018, -4.25], [-2.004, -6.011, -4.25], [-2.004, -2.004, -4.25], [-6.011, -2.004, -4.25], [-6.011, -8.014, -2.834], [-6.011, -4.007, -2.834], [-10.018, -8.014, -2.834], [-2.004, -4.007, -2.834], [-2.004, 0.0, -2.834], [-6.011, 0.0, -2.834], [0.0, 0.0, -1.417], [-4.007, -8.014, -1.417], [-4.007, 0.0, -1.417], [-8.014, -8.014, -1.417], [-8.014, -4.007, -1.417], [-4.007, -4.007, -1.417], [-4.007, -10.018, 0.0], [-4.007, -6.011, 0.0], [-8.014, -10.018, 0.0], [-8.014, -6.011, 0.0], [-8.014, -2.004, 0.0], [-4.007, -2.004, 0.0], [-6.011, -2.004, 1.417], [-10.018, -10.018, 1.417], [-2.004, -2.004, 1.417], [-6.011, -10.018, 1.417], [-6.011, -6.011, 1.417], [-2.004, -6.011, 1.417], [-6.011, 0.0, 2.834], [-10.018, -8.014, 2.834], [-2.004, 0.0, 2.834], [-6.011, -8.014, 2.834], [-6.011, -4.007, 2.834], [-2.004, -4.007, 2.834], [-4.007, -4.007, 4.25], [-4.007, 0.0, 4.25], [-8.014, -4.007, 4.25], [0.0, 0.0, 4.25], [-4.007, -8.014, 4.25], [-8.014, -8.014, 4.25], [-4.014, -1.997, 5.687], [-8.016, -10.024, 5.697], [-8.022, -1.999, 5.656], [-4.003, -10.02, 5.669], [-4.0, -6.011, 5.675], [-8.026, -6.014, 5.676], [-6.013, -6.017, 7.061], [-6.036, -1.986, 7.07], [-1.994, -1.992, 7.073], [-2.005, -6.023, 7.102], [-10.032, -10.012, 7.098], [-5.993, -10.034, 7.082], [-6.017, -3.999, 8.47], [-1.95, -3.987, 8.5], [-10.101, -12.024, 8.54], [-1.946, -0.011, 8.549], [-6.012, -8.025, 8.491], [-10.079, -8.023, 8.548], [-4.009, -3.989, 9.816], [-7.982, -4.008, 9.937], [-4.021, -0.012, 9.777], [-8.011, -8.031, 9.857], [-0.012, -0.014, 10.135], [-4.078, -7.965, 9.998], [-7.576, -2.094, 11.414], [-8.464, -10.109, 11.291], [-3.858, -5.891, 11.268], [-4.475, -9.951, 11.398], [-3.625, -1.951, 11.315], [-7.966, -6.065, 11.311], [-6.545, -9.692, 12.944], [-4.026, -0.055, 13.216], [-9.401, -4.865, 14.126], [-5.524, -2.464, 13.026], [-8.117, -2.434, 13.899], [-9.32, -9.685, 13.672], [-4.005, -4.933, 13.595], [-8.078, -7.25, 13.553], [-6.702, -4.856, 13.515], [-2.745, -2.483, 13.664], [-3.949, -9.696, 13.891], [-5.389, -7.355, 13.701], [-6.658, -0.058, 13.912], [-10.679, -7.267, 14.12], [-1.4, -0.068, 13.872], [-7.346, -10.873, 15.564], [-4.652, -1.26, 15.556], [-6.016, -3.69, 15.8], [-8.644, -3.655, 16.511], [-8.664, -8.486, 16.065], [-10.008, -6.076, 16.419], [-7.414, -6.095, 15.846], [-5.992, -8.44, 15.952], [-9.989, -10.892, 16.144], [-2.0, -1.266, 16.127], [-4.632, -6.035, 16.017], [-7.317, -1.317, 16.337], [-3.344, -3.667, 16.088], [-4.676, -10.838, 16.277], [-3.347, -8.497, 16.523], [-7.93, -2.484, 18.748], [-3.946, -0.093, 18.216], [-3.944, -9.766, 18.734], [-7.957, -7.339, 18.457], [-3.952, -4.893, 18.521], [-5.3, -2.515, 18.115], [-1.296, -0.125, 18.663], [-9.296, -9.746, 18.56], [-5.28, -7.342, 18.417], [-9.292, -4.935, 18.946], [-6.614, -4.881, 18.245], [-2.598, -2.489, 18.571], [-6.563, -0.106, 18.744], [-6.586, -9.719, 18.207], [-10.6, -7.29, 18.963], [-5.902, -3.761, 20.765], [-1.868, -1.36, 21.04], [-9.901, -10.935, 21.063], [-5.898, -8.507, 20.847], [-9.894, -6.142, 21.313], [-8.524, -3.723, 21.375], [-4.534, -1.319, 20.563], [-4.555, -10.942, 21.163], [-8.564, -8.51, 20.945], [-4.537, -6.13, 20.921], [-7.207, -1.362, 21.239], [-7.251, -10.986, 20.611], [-11.276, -8.57, 21.379], [-7.275, -6.138, 20.743], [-3.229, -3.769, 20.983]]}, "structure_relaxed_in_r2scan": {"lattice_angstrom": [[-8.015, 0.0, 0.0], [-4.007, -12.022, 0.0], [1.703, 2.096, 39.599]], "species": ["Pt", "Pt", "Pt", "Pt", "Pt", "Pt", "Ta", "Ta", "Ta", "Ta", "Pt", "Ta", "Pt", "Pt", "Pt", "Pt", "Pt", "Pt", "Pt", "Pt", "Ta", "Pt", "Ta", "Pt", "Ta", "Ta", "Pt", "Pt", "Pt", "Ta", "Se", "Se", "Se", "Se", "Se", "Se", "Zn", "Zn", "Zn", "Zn", "Zn", "Zn", "Se", "Se", "Se", "Se", "Se", "Se", "Zn", "Zn", "Zn", "Zn", "Zn", "Zn", "Se", "Se", "Se", "Se", "Se", "Se", "Zn", "Zn", "Zn", "Zn", "Zn", "Zn", "Se", "Se", "Se", "Se", "Se", "Se", "Zn", "Zn", "Zn", "Zn", "Zn", "Zn", "Se", "Se", "Se", "Se", "Se", "Se", "Zn", "Zn", "Zn", "Zn", "Zn", "Zn", "Se", "Se", "Se", "Se", "Se", "Se", "Zn", "Zn", "Zn", "Zn", "Zn", "Zn", "Se", "Se", "Se", "Se", "Se", "Se", "Zn", "Zn", "Zn", "Zn", "Zn", "Zn", "Se", "Se", "Se", "Se", "Se", "Se", "Zn", "Zn", "Zn", "Zn", "Zn", "Zn", "Se", "Se", "Se", "Se", "Se", "Se", "Pt", "Ta", "Pt", "Pt", "Ta", "Pt", "Ta", "Ta", "Pt", "Pt", "Ta", "Pt", "Pt", "Pt", "Pt", "Pt", "Pt", "Ta", "Pt", "Pt", "Ta", "Pt", "Ta", "Ta", "Ta", "Pt", "Pt", "Pt", "Pt", "Pt", "Ta", "Ta", "Ta", "Ta", "Ta", "Pt", "Pt", "Pt", "Pt", "Pt", "Pt", "Pt", "Pt", "Pt", "Pt", "Ta", "Ta", "Ta", "Ta", "Ta", "Pt", "Pt", "Pt", "Pt", "Pt", "Pt", "Pt", "Pt", "Pt", "Pt"], "cartesian_positions_angstrom": [[-11.358, -11.637, -16.151], [-7.389, -4.404, -16.39], [-7.39, -9.249, -16.286], [-3.377, -2.042, -15.994], [-8.651, -6.768, -16.284], [-4.665, -4.392, -16.218], [-6.009, -2.001, -16.311], [-10.022, -9.21, -16.126], [-6.022, -11.617, -15.955], [-6.007, -6.806, -16.155], [-3.355, -6.845, -15.839], [-1.993, -4.393, -15.929], [-8.644, -1.961, -15.967], [-8.638, -11.62, -16.43], [-4.665, -9.173, -15.879], [-6.62, -3.182, -14.003], [-2.71, -0.778, -13.657], [-10.661, -10.359, -13.786], [-6.643, -8.018, -13.901], [-9.394, -7.976, -13.881], [-4.025, -3.19, -13.647], [-2.65, -5.511, -13.558], [-7.991, -5.603, -13.697], [-5.374, -5.642, -13.832], [-7.996, -0.782, -13.632], [-8.043, -10.401, -13.703], [-5.382, -10.482, -13.579], [-1.294, -3.205, -13.618], [-5.397, -0.785, -14.018], [-4.018, -7.999, -13.319], [-4.022, -6.195, -11.364], [-3.97, -2.006, -11.369], [-8.065, -1.991, -11.364], [-3.978, -9.822, -11.369], [-8.023, -6.074, -11.241], [-7.998, -9.955, -11.24], [-6.013, -2.006, -10.013], [-2.01, -2.004, -9.922], [-10.045, -6.018, -9.906], [-10.002, -9.988, -9.894], [-6.018, -6.035, -9.896], [-5.975, -10.017, -9.914], [-6.026, -0.014, -8.54], [-2.012, -4.008, -8.502], [-10.027, -8.007, -8.455], [-5.996, -3.993, -8.535], [-6.002, -12.022, -8.503], [-5.992, -8.022, -8.464], [-8.004, -4.014, -7.108], [-8.026, -12.014, -7.112], [-4.012, -3.994, -7.086], [-8.008, -0.012, -7.089], [-8.007, -8.016, -7.069], [-4.005, -8.016, -7.043], [-8.011, -6.005, -5.664], [-8.012, -2.015, -5.672], [-4.008, -5.996, -5.657], [-4.01, -1.99, -5.672], [-8.016, -10.026, -5.664], [-4.005, -10.034, -5.656], [-6.011, -10.018, -4.25], [-6.011, -6.011, -4.25], [-10.018, -10.018, -4.25], [-2.004, -6.011, -4.25], [-2.004, -2.004, -4.25], [-6.011, -2.004, -4.25], [-6.011, -8.014, -2.834], [-6.011, -4.007, -2.834], [-10.018, -8.014, -2.834], [-2.004, -4.007, -2.834], [-2.004, 0.0, -2.834], [-6.011, 0.0, -2.834], [0.0, 0.0, -1.417], [-4.007, -8.014, -1.417], [-4.007, 0.0, -1.417], [-8.014, -8.014, -1.417], [-8.014, -4.007, -1.417], [-4.007, -4.007, -1.417], [-4.007, -10.018, 0.0], [-4.007, -6.011, 0.0], [-8.014, -10.018, 0.0], [-8.014, -6.011, 0.0], [-8.014, -2.004, 0.0], [-4.007, -2.004, 0.0], [-6.011, -2.004, 1.417], [-10.018, -10.018, 1.417], [-2.004, -2.004, 1.417], [-6.011, -10.018, 1.417], [-6.011, -6.011, 1.417], [-2.004, -6.011, 1.417], [-6.011, 0.0, 2.834], [-10.018, -8.014, 2.834], [-2.004, 0.0, 2.834], [-6.011, -8.014, 2.834], [-6.011, -4.007, 2.834], [-2.004, -4.007, 2.834], [-4.007, -4.007, 4.25], [-4.007, 0.0, 4.25], [-8.014, -4.007, 4.25], [0.0, 0.0, 4.25], [-4.007, -8.014, 4.25], [-8.014, -8.014, 4.25], [-4.006, -2.006, 5.675], [-8.006, -10.02, 5.682], [-8.023, -2.002, 5.657], [-3.999, -10.02, 5.663], [-4.013, -6.01, 5.678], [-8.039, -6.011, 5.669], [-6.033, -6.02, 7.068], [-6.027, -1.998, 7.065], [-2.0, -2.017, 7.084], [-2.016, -6.007, 7.11], [-10.022, -10.013, 7.087], [-5.99, -10.028, 7.089], [-6.066, -4.003, 8.473], [-1.995, -3.994, 8.536], [-9.977, -12.029, 8.502], [-1.904, -0.02, 8.51], [-6.016, -8.017, 8.494], [-10.054, -8.02, 8.518], [-4.065, -3.974, 9.856], [-8.007, -4.055, 9.989], [-3.917, 0.053, 9.851], [-8.003, -8.043, 9.893], [0.101, 0.002, 9.994], [-4.026, -7.96, 9.967], [-7.722, -2.044, 11.378], [-8.333, -10.088, 11.361], [-4.25, -5.892, 11.327], [-4.274, -9.989, 11.258], [-3.839, -1.944, 11.326], [-8.255, -6.108, 11.318], [-6.915, -9.466, 13.562], [-4.288, 0.138, 13.356], [-9.647, -4.708, 14.065], [-5.749, -2.27, 13.066], [-8.372, -2.29, 13.88], [-9.638, -9.54, 13.829], [-4.241, -4.741, 13.609], [-8.317, -7.074, 13.661], [-6.921, -4.643, 13.746], [-2.989, -2.298, 13.71], [-4.247, -9.539, 13.736], [-5.603, -7.132, 13.658], [-6.934, 0.107, 13.916], [-10.926, -7.097, 14.052], [-1.666, 0.092, 13.906], [-7.663, -10.806, 15.838], [-4.963, -1.142, 15.683], [-6.283, -3.54, 15.998], [-8.928, -3.52, 16.464], [-8.955, -8.316, 16.206], [-10.294, -5.932, 16.361], [-7.646, -5.973, 16.041], [-6.284, -8.324, 15.939], [-10.296, -10.733, 16.184], [-2.308, -1.113, 16.179], [-4.899, -5.893, 15.982], [-7.647, -1.172, 16.266], [-3.625, -3.532, 16.087], [-4.933, -10.7, 16.293], [-3.658, -8.346, 16.422], [-8.305, -2.291, 18.74], [-4.299, 0.088, 18.385], [-4.297, -9.529, 18.718], [-8.29, -7.133, 18.568], [-4.313, -4.706, 18.529], [-5.666, -2.294, 18.286], [-1.646, 0.076, 18.698], [-9.634, -9.558, 18.636], [-5.646, -7.145, 18.429], [-9.675, -4.724, 18.872], [-6.963, -4.666, 18.437], [-2.971, -2.279, 18.54], [-6.938, 0.105, 18.702], [-6.929, -9.527, 18.266], [-10.953, -7.097, 18.84], [-6.295, -3.52, 20.921], [-2.288, -1.111, 21.051], [-10.334, -10.712, 21.086], [-6.313, -8.301, 20.899], [-10.314, -5.918, 21.242], [-8.94, -3.487, 21.321], [-4.939, -1.092, 20.772], [-4.982, -10.698, 21.164], [-8.973, -8.274, 21.035], [-4.94, -5.912, 20.879], [-7.642, -1.123, 21.177], [-7.687, -10.732, 20.739], [-11.685, -8.336, 21.28], [-7.671, -5.907, 20.89], [-3.628, -3.552, 20.959]]}}, {"contact_face": "(001)", "contact_strains_percent": [-0.0, -5.0], "area_angstrom2": 96.3, "formula": "Pt60Se54Ta30Zn48", "electron_barrier_eV": 0.81, "hole_barrier_eV": 1.48, "interface_energy_J_per_m2": 1.37, "rough_electron_barriers_at_the_semiconductors_upper_and_lower_faces_from_the_field_in_its_middle_eV": [0.91, 0.7], "k_mesh": [4, 2, 1], "largest_force_eV_per_angstrom": 0.084, "relaxation_settled": true, "thickest_mixed_layer_angstrom": 0.0, "contact_atoms": 90, "contact_atoms_over_3.6_angstrom_from_the_semiconductors": 61, "structure_from_the_learned_potential": {"lattice_angstrom": [[-8.015, 0.0, 0.0], [-4.007, -12.022, 0.0], [0.946, -4.049, 39.481]], "species": ["Pt", "Pt", "Pt", "Pt", "Ta", "Pt", "Ta", "Ta", "Ta", "Ta", "Pt", "Pt", "Pt", "Pt", "Pt", "Pt", "Pt", "Pt", "Pt", "Pt", "Ta", "Ta", "Ta", "Ta", "Pt", "Pt", "Pt", "Pt", "Ta", "Pt", "Se", "Se", "Se", "Se", "Se", "Se", "Zn", "Zn", "Zn", "Zn", "Zn", "Zn", "Se", "Se", "Se", "Se", "Se", "Se", "Zn", "Zn", "Zn", "Zn", "Zn", "Zn", "Se", "Se", "Se", "Se", "Se", "Se", "Zn", "Zn", "Zn", "Zn", "Zn", "Zn", "Se", "Se", "Se", "Se", "Se", "Se", "Zn", "Zn", "Zn", "Zn", "Zn", "Zn", "Se", "Se", "Se", "Se", "Se", "Se", "Zn", "Zn", "Zn", "Zn", "Zn", "Zn", "Se", "Se", "Se", "Se", "Se", "Se", "Zn", "Zn", "Zn", "Zn", "Zn", "Zn", "Se", "Se", "Se", "Se", "Se", "Se", "Zn", "Zn", "Zn", "Zn", "Zn", "Zn", "Se", "Se", "Se", "Se", "Se", "Se", "Zn", "Zn", "Zn", "Zn", "Zn", "Zn", "Se", "Se", "Se", "Se", "Se", "Se", "Ta", "Ta", "Pt", "Pt", "Pt", "Pt", "Pt", "Pt", "Pt", "Pt", "Ta", "Ta", "Pt", "Pt", "Ta", "Pt", "Pt", "Ta", "Ta", "Pt", "Pt", "Ta", "Ta", "Ta", "Pt", "Pt", "Pt", "Pt", "Pt", "Pt", "Ta", "Ta", "Ta", "Ta", "Ta", "Pt", "Pt", "Pt", "Pt", "Pt", "Pt", "Pt", "Pt", "Pt", "Pt", "Ta", "Ta", "Ta", "Ta", "Ta", "Pt", "Pt", "Pt", "Pt", "Pt", "Pt", "Pt", "Pt", "Pt", "Pt"], "cartesian_positions_angstrom": [[-4.479, -2.335, -16.229], [-8.486, -9.651, -16.217], [-4.453, -7.192, -16.117], [-8.457, -4.79, -16.101], [-3.147, 0.018, -15.868], [-0.42, 0.016, -15.708], [-3.161, -4.792, -16.127], [-7.17, -7.195, -16.138], [-7.175, -2.368, -16.172], [-11.182, -9.618, -16.16], [-5.831, -9.621, -16.168], [-1.824, -2.365, -16.183], [-9.823, -7.215, -15.916], [-5.815, -4.766, -15.894], [-5.795, 0.016, -15.498], [-6.02, -7.202, -13.835], [-2.013, -4.796, -13.82], [-5.956, -2.363, -13.867], [-9.962, -9.641, -13.854], [-2.072, 0.011, -13.522], [-3.295, -2.453, -13.745], [-7.302, -9.545, -13.735], [-3.3, -7.238, -13.662], [-7.307, -4.764, -13.648], [-4.645, -9.595, -13.623], [-8.654, -2.406, -13.631], [-8.682, -7.214, -13.359], [-4.672, -4.792, -13.347], [-7.324, 0.007, -13.192], [-4.683, 0.001, -12.855], [-7.999, -5.856, -11.359], [-3.992, -6.168, -11.359], [-3.997, -10.236, -11.307], [-8.005, -1.774, -11.312], [-7.957, -10.116, -11.303], [-3.953, -1.908, -11.307], [-6.003, -6.164, -9.961], [-1.999, -5.851, -9.962], [-5.982, -2.095, -9.947], [-9.988, -9.916, -9.945], [-5.967, -10.174, -9.87], [-1.963, -1.843, -9.874], [-6.005, -4.094, -8.563], [-6.008, 0.003, -8.57], [-10.011, -7.921, -8.562], [-6.016, -8.108, -8.522], [-2.009, -3.908, -8.523], [-2.007, 0.001, -8.336], [-3.994, -8.01, -7.104], [-8.002, -4.01, -7.104], [-4.019, -4.007, -7.096], [-8.026, -8.012, -7.094], [-11.949, -12.021, -7.044], [-8.09, -12.021, -7.04], [-8.014, -6.009, -5.688], [-8.001, -2.021, -5.674], [-4.007, -6.011, -5.689], [-4.02, -2.017, -5.669], [-8.028, -10.003, -5.669], [-3.994, -10.0, -5.674], [-6.011, -10.018, -4.25], [-6.011, -6.011, -4.25], [-10.018, -10.018, -4.25], [-2.004, -6.011, -4.25], [-2.004, -2.004, -4.25], [-6.011, -2.004, -4.25], [-6.011, -8.014, -2.834], [-6.011, -4.007, -2.834], [-10.018, -8.014, -2.834], [-2.004, -4.007, -2.834], [-2.004, 0.0, -2.834], [-6.011, 0.0, -2.834], [0.0, 0.0, -1.417], [-4.007, -8.014, -1.417], [-4.007, 0.0, -1.417], [-8.014, -8.014, -1.417], [-8.014, -4.007, -1.417], [-4.007, -4.007, -1.417], [-4.007, -10.018, 0.0], [-4.007, -6.011, 0.0], [-8.014, -10.018, 0.0], [-8.014, -6.011, 0.0], [-8.014, -2.004, 0.0], [-4.007, -2.004, 0.0], [-6.011, -2.004, 1.417], [-10.018, -10.018, 1.417], [-2.004, -2.004, 1.417], [-6.011, -10.018, 1.417], [-6.011, -6.011, 1.417], [-2.004, -6.011, 1.417], [-6.011, 0.0, 2.834], [-10.018, -8.014, 2.834], [-2.004, 0.0, 2.834], [-6.011, -8.014, 2.834], [-6.011, -4.007, 2.834], [-2.004, -4.007, 2.834], [-4.007, -4.007, 4.25], [-4.007, 0.0, 4.25], [-8.014, -4.007, 4.25], [0.0, 0.0, 4.25], [-4.007, -8.014, 4.25], [-8.014, -8.014, 4.25], [-3.995, -1.998, 5.694], [-8.009, -10.021, 5.653], [-8.039, -2.003, 5.675], [-4.002, -10.017, 5.653], [-3.996, -6.018, 5.694], [-8.039, -6.012, 5.675], [-10.012, -9.961, 7.045], [-6.005, -10.08, 7.046], [-6.029, -1.981, 7.058], [-6.029, -6.036, 7.06], [-10.012, -6.003, 7.141], [-1.997, -2.013, 7.142], [-6.008, -8.091, 8.45], [-10.017, -11.95, 8.451], [-6.078, -4.008, 8.443], [-9.956, -8.035, 8.563], [-1.945, 0.016, 8.567], [-2.075, -4.009, 8.601], [-4.023, -7.967, 9.842], [-4.027, -0.053, 9.849], [-8.029, -4.006, 9.939], [-7.917, -8.184, 9.982], [-11.926, -11.859, 9.984], [-4.141, -4.007, 9.959], [-7.916, -6.104, 11.246], [-7.915, -1.914, 11.255], [-4.456, -6.051, 11.252], [-4.453, -1.971, 11.262], [-3.549, -9.762, 11.505], [-7.562, -10.276, 11.509], [-6.242, -6.336, 13.274], [-6.243, -1.688, 13.283], [-8.968, -6.352, 13.476], [-0.953, -1.676, 13.489], [-4.965, -8.8, 13.67], [-8.974, -11.244, 13.658], [-3.558, -1.67, 13.542], [-3.557, -6.358, 13.528], [-7.615, -8.771, 13.678], [-11.622, -11.273, 13.667], [-10.281, -8.774, 13.688], [-6.272, -11.273, 13.679], [-4.95, -4.015, 13.996], [-7.565, -4.016, 13.985], [-2.242, -4.016, 14.045], [-7.564, -6.393, 15.806], [-7.563, -1.644, 15.823], [-6.245, -8.786, 16.043], [-10.253, -11.271, 16.032], [-3.554, -8.825, 16.056], [-7.56, -11.225, 16.034], [-2.24, -1.592, 16.0], [-2.241, -6.442, 15.988], [-6.252, -4.019, 16.297], [-4.929, -1.645, 15.889], [-8.932, -8.81, 16.119], [-4.924, -11.243, 16.103], [-3.555, -4.017, 16.411], [-4.929, -6.389, 15.869], [-8.938, -4.02, 16.409], [-6.246, -1.622, 18.412], [-2.24, -4.025, 18.757], [-6.246, -6.426, 18.4], [-10.262, -8.83, 18.505], [-6.254, -11.239, 18.494], [-7.562, -4.026, 18.852], [-3.564, -6.403, 18.367], [-7.562, -8.818, 18.566], [-11.569, -11.249, 18.549], [-3.563, -1.646, 18.382], [-4.93, -4.026, 18.838], [-8.926, -6.399, 18.332], [-4.928, -8.827, 18.512], [-8.935, -11.241, 18.493], [-0.911, -1.652, 18.348], [-6.252, -4.021, 21.215], [-2.245, -6.423, 20.873], [-6.248, -8.814, 20.961], [-10.254, -11.25, 20.953], [-2.246, -1.62, 20.881], [-4.935, -1.645, 20.838], [-8.939, -4.019, 21.3], [-4.935, -6.393, 20.824], [-8.949, -8.814, 20.976], [-4.942, -11.239, 20.958], [-7.575, -1.642, 20.808], [-3.582, -4.02, 21.316], [-7.575, -6.392, 20.792], [-3.58, -8.814, 20.994], [-7.588, -11.24, 20.972]]}, "structure_relaxed_in_r2scan": {"lattice_angstrom": [[-8.015, 0.0, 0.0], [-4.007, -12.022, 0.0], [0.957, -4.044, 39.505]], "species": ["Pt", "Pt", "Pt", "Pt", "Ta", "Pt", "Ta", "Ta", "Ta", "Ta", "Pt", "Pt", "Pt", "Pt", "Pt", "Pt", "Pt", "Pt", "Pt", "Pt", "Ta", "Ta", "Ta", "Ta", "Pt", "Pt", "Pt", "Pt", "Ta", "Pt", "Se", "Se", "Se", "Se", "Se", "Se", "Zn", "Zn", "Zn", "Zn", "Zn", "Zn", "Se", "Se", "Se", "Se", "Se", "Se", "Zn", "Zn", "Zn", "Zn", "Zn", "Zn", "Se", "Se", "Se", "Se", "Se", "Se", "Zn", "Zn", "Zn", "Zn", "Zn", "Zn", "Se", "Se", "Se", "Se", "Se", "Se", "Zn", "Zn", "Zn", "Zn", "Zn", "Zn", "Se", "Se", "Se", "Se", "Se", "Se", "Zn", "Zn", "Zn", "Zn", "Zn", "Zn", "Se", "Se", "Se", "Se", "Se", "Se", "Zn", "Zn", "Zn", "Zn", "Zn", "Zn", "Se", "Se", "Se", "Se", "Se", "Se", "Zn", "Zn", "Zn", "Zn", "Zn", "Zn", "Se", "Se", "Se", "Se", "Se", "Se", "Zn", "Zn", "Zn", "Zn", "Zn", "Zn", "Se", "Se", "Se", "Se", "Se", "Se", "Ta", "Ta", "Pt", "Pt", "Pt", "Pt", "Pt", "Pt", "Pt", "Pt", "Ta", "Ta", "Pt", "Pt", "Ta", "Pt", "Pt", "Ta", "Ta", "Pt", "Pt", "Ta", "Ta", "Ta", "Pt", "Pt", "Pt", "Pt", "Pt", "Pt", "Ta", "Ta", "Ta", "Ta", "Ta", "Pt", "Pt", "Pt", "Pt", "Pt", "Pt", "Pt", "Pt", "Pt", "Pt", "Ta", "Ta", "Ta", "Ta", "Ta", "Pt", "Pt", "Pt", "Pt", "Pt", "Pt", "Pt", "Pt", "Pt", "Pt"], "cartesian_positions_angstrom": [[-4.447, -2.34, -16.208], [-8.453, -9.656, -16.198], [-4.434, -7.179, -16.184], [-8.443, -4.814, -16.169], [-3.114, 0.012, -15.941], [-0.397, 0.014, -15.895], [-3.162, -4.799, -16.169], [-7.17, -7.193, -16.174], [-7.163, -2.364, -16.148], [-11.17, -9.627, -16.139], [-5.805, -9.6, -16.109], [-1.798, -2.395, -16.116], [-9.805, -7.233, -15.964], [-5.798, -4.763, -15.962], [-5.776, 0.013, -15.499], [-5.994, -7.194, -13.88], [-1.986, -4.801, -13.872], [-5.93, -2.34, -13.837], [-9.938, -9.654, -13.829], [-2.027, 0.014, -13.617], [-3.254, -2.455, -13.748], [-7.261, -9.543, -13.748], [-3.262, -7.249, -13.711], [-7.268, -4.744, -13.704], [-4.618, -9.582, -13.639], [-8.624, -2.413, -13.648], [-8.648, -7.21, -13.451], [-4.64, -4.787, -13.449], [-7.309, 0.007, -13.22], [-4.649, 0.012, -12.895], [-8.046, -5.866, -11.385], [-4.039, -6.14, -11.388], [-4.006, -10.238, -11.292], [-8.017, -1.768, -11.29], [-7.976, -10.092, -11.279], [-3.972, -1.908, -11.283], [-6.052, -6.162, -9.98], [-2.044, -5.848, -9.98], [-6.004, -2.08, -9.917], [-10.007, -9.931, -9.916], [-5.984, -10.175, -9.855], [-1.979, -1.836, -9.856], [-6.017, -4.098, -8.555], [-6.013, 0.005, -8.531], [-10.024, -7.913, -8.555], [-6.022, -8.095, -8.514], [-2.017, -3.915, -8.514], [-2.008, 0.005, -8.309], [-4.002, -8.0, -7.107], [-8.01, -4.016, -7.109], [-4.027, -4.008, -7.102], [-8.033, -8.007, -7.103], [-11.956, -12.019, -7.026], [-8.087, -12.018, -7.026], [-8.016, -6.01, -5.678], [-8.003, -2.027, -5.662], [-4.009, -6.006, -5.678], [-4.022, -2.021, -5.659], [-8.03, -9.994, -5.659], [-3.996, -9.99, -5.662], [-6.011, -10.018, -4.25], [-6.011, -6.011, -4.25], [-10.018, -10.018, -4.25], [-2.004, -6.011, -4.25], [-2.004, -2.004, -4.25], [-6.011, -2.004, -4.25], [-6.011, -8.014, -2.834], [-6.011, -4.007, -2.834], [-10.018, -8.014, -2.834], [-2.004, -4.007, -2.834], [-2.004, 0.0, -2.834], [-6.011, 0.0, -2.834], [0.0, 0.0, -1.417], [-4.007, -8.014, -1.417], [-4.007, 0.0, -1.417], [-8.014, -8.014, -1.417], [-8.014, -4.007, -1.417], [-4.007, -4.007, -1.417], [-4.007, -10.018, 0.0], [-4.007, -6.011, 0.0], [-8.014, -10.018, 0.0], [-8.014, -6.011, 0.0], [-8.014, -2.004, 0.0], [-4.007, -2.004, 0.0], [-6.011, -2.004, 1.417], [-10.018, -10.018, 1.417], [-2.004, -2.004, 1.417], [-6.011, -10.018, 1.417], [-6.011, -6.011, 1.417], [-2.004, -6.011, 1.417], [-6.011, 0.0, 2.834], [-10.018, -8.014, 2.834], [-2.004, 0.0, 2.834], [-6.011, -8.014, 2.834], [-6.011, -4.007, 2.834], [-2.004, -4.007, 2.834], [-4.007, -4.007, 4.25], [-4.007, 0.0, 4.25], [-8.014, -4.007, 4.25], [0.0, 0.0, 4.25], [-4.007, -8.014, 4.25], [-8.014, -8.014, 4.25], [-3.987, -1.999, 5.684], [-8.003, -10.02, 5.649], [-8.036, -2.005, 5.659], [-3.996, -10.017, 5.648], [-3.987, -6.016, 5.684], [-8.035, -6.009, 5.659], [-10.006, -9.961, 7.053], [-5.999, -10.08, 7.054], [-6.027, -1.984, 7.051], [-6.026, -6.032, 7.051], [-10.0, -5.995, 7.137], [-1.986, -2.02, 7.138], [-6.002, -8.07, 8.436], [-10.011, -11.97, 8.437], [-6.065, -4.008, 8.427], [-9.94, -8.02, 8.541], [-1.925, 0.003, 8.545], [-2.063, -4.008, 8.592], [-4.018, -7.92, 9.836], [-4.019, -0.1, 9.837], [-8.0, -4.009, 9.923], [-7.902, -8.19, 9.98], [-11.907, -11.85, 9.988], [-4.14, -4.009, 9.951], [-7.945, -6.103, 11.253], [-7.951, -1.918, 11.258], [-4.425, -6.019, 11.273], [-4.426, -2.001, 11.273], [-3.567, -9.733, 11.414], [-7.576, -10.306, 11.416], [-6.274, -6.374, 13.295], [-6.279, -1.658, 13.298], [-9.013, -6.354, 13.539], [-1.001, -1.674, 13.552], [-5.006, -8.836, 13.626], [-9.016, -11.217, 13.62], [-3.613, -1.636, 13.652], [-3.609, -6.397, 13.65], [-7.644, -8.762, 13.702], [-11.652, -11.287, 13.703], [-10.298, -8.794, 13.608], [-6.294, -11.257, 13.603], [-4.978, -4.016, 13.972], [-7.596, -4.015, 13.983], [-2.276, -4.017, 13.981], [-7.543, -6.4, 15.81], [-7.541, -1.645, 15.817], [-6.253, -8.783, 16.011], [-10.26, -11.278, 16.007], [-3.544, -8.849, 15.932], [-7.55, -11.206, 15.923], [-2.246, -1.579, 16.01], [-2.246, -6.456, 16.004], [-6.251, -4.021, 16.281], [-4.918, -1.628, 16.07], [-8.927, -8.816, 16.166], [-4.919, -11.243, 16.165], [-3.554, -4.014, 16.34], [-4.92, -6.398, 16.057], [-8.945, -4.021, 16.378], [-6.231, -1.623, 18.464], [-2.234, -4.028, 18.716], [-6.234, -6.435, 18.452], [-10.256, -8.839, 18.48], [-6.252, -11.238, 18.476], [-7.549, -4.032, 18.802], [-3.546, -6.427, 18.501], [-7.553, -8.827, 18.602], [-11.56, -11.258, 18.602], [-3.544, -1.632, 18.514], [-4.908, -4.032, 18.806], [-8.907, -6.416, 18.336], [-4.911, -8.85, 18.394], [-8.919, -11.23, 18.385], [-0.889, -1.645, 18.342], [-6.252, -4.021, 21.161], [-2.241, -6.429, 20.898], [-6.243, -8.813, 20.94], [-10.25, -11.254, 20.937], [-2.243, -1.621, 20.903], [-4.949, -1.649, 20.943], [-8.953, -4.021, 21.218], [-4.949, -6.392, 20.929], [-8.959, -8.838, 20.99], [-4.958, -11.225, 20.981], [-7.597, -1.621, 20.844], [-3.595, -4.024, 21.313], [-7.597, -6.42, 20.836], [-3.594, -8.818, 20.923], [-7.606, -11.249, 20.913]]}}], "notes_on_the_results": {"notes": ["in cells 1 and 2 the two interfaces together are rich in the semiconductor's anions, as the search could choose among a face's endings and add atoms; a real contact with fewer to draw on could have another barrier", "the search could add or remove atoms at the chemical potentials given, as if from a reservoir, and the interface energy includes what that gained; had the two crystals been their only source, with pure elements left over, the same cells would give 1.69 J/m², or less if those elements reacted in turn", "the calculated gap is 0.2 to 0.4 eV narrower than the measured one"]}, "run_times": ["structure search with the learned potential PET-MAD, 5 runs (153 to 192 atoms): 483 to 859 s each on 16 vCPUs (AMD EPYC, Intel Xeon).", "r²SCAN relaxation in our DFT code, 2 runs (192 atoms): 227 to 854 s each on 60 vCPUs (AMD EPYC).", "r²SCAN single point in our DFT code (192 atoms): 438 s on 60 vCPUs (AMD EPYC).", "r²SCAN single point in our DFT code (192 atoms): 180 s on 60 vCPUs (AMD EPYC)."]}